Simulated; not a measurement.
{"formula": "TaVO4", "space_group": "P2/c", "property": "electronic permittivity and Born charges", "method": {"name": "HSE06 perturbation theory, with the ions held, on the structure from r²SCAN+U (U = 1 eV on V), in its magnetic order", "program": "dft", "known_error": "In our tests of HSE06 on 15 magnetic insulators, beside four in which it gave no value or didn't finish, the electronic permittivity was typically 6% from the measured one, and no crystal's mean error was much over 10%, except in two compounds of Eu, whose values were 20 and 51% too high."}, "notes": ["The indices and the reflectance, at normal incidence, hold well below the gap and above the vibrations, and the polarisability is by Clausius and Mossotti's relation. A single permittivity is a mean over directions, and the single index and the reflectance follow from the mean electronic permittivity. The principal indices are listed lowest first, and the birefringence is their spread.", "Tensors have x along a and y in the plane of a and b, and a Born tensor is that of the atom at its site's listed position, with a row for each direction of the field. An element's sites are numbered in the structure's order.", "The structure's stability wasn't tested in HSE06.", "The values leave out spin–orbit coupling.", "The remaining notes are on the crystal's structure and ground state.", "In our tests on oxides, the gap in r²SCAN with a U missed measured ones by 0.5 eV on average, and was about as often too wide as too narrow.", "r²SCAN+U can choose the wrong magnetic order, or give one to a crystal that really has none."], "structure": {"cell": {"a": 4.642, "b": 5.591, "c": 5.062, "beta": 91.29}, "sites": [["Ta", "2e", 0, 0.1758, 0.25], ["V", "2f", 0.5, 0.6532, 0.25], ["O", "4g", 0.224, 0.1158, 0.5813], ["O", "4g", 0.2688, 0.3832, 0.091]], "relaxed_in": "r²SCAN+U (U = 1 eV on V)", "starting_structure": "a calculated one from the Alexandria database"}, "values": {"electronic_permittivity": 4.98, "refractive_index": 2.23, "principal_refractive_indices": [2.202, 2.231, 2.264], "birefringence": 0.062, "reflectance_below_the_gap": 0.145, "electronic_polarisability_Å3_per_formula_unit": 8.94, "electronic_permittivity_tensor": [[5.02, 0, 0.07], [0, 4.85, 0], [0.07, 0, 5.08]], "born_charges_e": [{"site": "Ta", "mean": 6.61, "tensor": [[6.2, 0, -0.48], [0, 6.37, 0], [-0.18, 0, 7.25]]}, {"site": "V", "mean": 4.05, "tensor": [[4.42, 0, 0.65], [0, 4.03, 0], [0.37, 0, 3.7]]}, {"site": "O1", "mean": -2.76, "tensor": [[-2.46, -0.91, -0.95], [-0.85, -2.6, 0.3], [-0.96, 0.34, -3.22]]}, {"site": "O2", "mean": -2.57, "tensor": [[-2.86, -1.48, 0.87], [-1.41, -2.6, 0.36], [0.87, 0.29, -2.26]]}]}, "ground_state": {"method": "r²SCAN+U", "program": "dft", "energy_above_hull_meV_per_atom": 0, "magnetic_order": "antiferromagnetic"}, "run_times": {"this_property": ["HSE06 single point (24 atoms, 18 k-points, spin-polarised): 3.0 min on 16 vCPUs (Intel Xeon).", "HSE06 DFPT permittivity and Born charges with their ground state (24 atoms, 18 k-points, further k-points of its own for the field's response, spin-polarised): 9.7 min on 32 vCPUs (Intel Xeon).", "Together these used 6.0 vCPU-hours."]}}